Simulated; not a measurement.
{"subject": "Diffusion of B in place of Si, with one Si vacancy, along the Σ3 (112)[1-10] symmetric tilt boundary of CoSi2 (fluorite)", "series": ["Vacancies, alone or with a guest, diffusing along the Σ3 (112)[1-10] symmetric tilt boundary of CoSi2 (fluorite), in which the moving element changes", "Diffusion of B in place of Si, with one Si vacancy, along grain boundaries of CoSi2 (fluorite), in which the boundary changes"], "method": "Plane-wave PAW r²SCAN, at a cutoff of 510 eV, with no spin–orbit coupling, zero-point energy, tunnelling or entropy. The periodic cell has 198 sites and one defect, 9.2 Å from its images. Its size is fixed, as are the atoms at its second boundary, 12.1 Å away. The perfect crystal's cell has 96 sites, and meshes that are about as dense. The perfect crystal's lowest form was also relaxed in r²SCAN in a cell of 324 sites. That changes its lowest energy by -0.14 eV in r²SCAN, and the segregation energies count from there. PBEsol and RPBE take r²SCAN's change. The perfect crystal's barriers are still the smaller cell's. A learned potential proposed the defect's forms and the hops between them, some of several atoms at once, within about 4.5 Å of the boundary. An optimiser of ours then relaxed on r²SCAN's forces the forms that might be lowest, and the forms and saddles of the lowest routes, aiming at 0.03 eV/Å, on 4 k-points and with a Gaussian smearing of 0.25 eV. Those runs had no spin. It passed by those of the host's hops that the potential, corrected by the case's DFT results, put about 0.3 eV or more under their route's top. Hops in which atoms pass from site to site in a ring round the cell, or that take an antisite about half its width from the rest of the defect, were left out. Each relaxed hop was traced from end to end, in steps that move no atom by more than about 1 Å, so a short one may have no points but its ends and its top. No frequencies were calculated. Each energy is a single point on 24 k-points, with a search for lower electronic states, extrapolated from a smearing of 0.15 eV. There the program solves a few k-points and interpolates to the rest, and the search's trials take a coarser mesh. The other methods are such single points on r²SCAN's deciding structures, on 24 k-points, scaled to their own volume of CoSi2: PBEsol (390 eV, lengths × 0.9993) and RPBE (390 eV, lengths × 1.0144). Lengths, charges and moments are r²SCAN's. A route is a chain of hops that carries B on without end, at least partly along the named direction, and its migration barrier is its highest point over that defect's lowest form. A guest and its vacancy or extra atom travel together, within about half the cell's width, so routes on which they part are left out. Of the host's atoms only Si was sent from site to site, so forms and routes with antisites weren't sought, though any that turned up count. They could raise or lower the barrier. Each migration barrier counts from the lowest state in its own cell, so where the boundary binds the mover it can have a higher one than the crystal and still carry more.", "known_errors": "In random cases without a gap, a second search, twice as hard and on another potential, changed the easiest direction's value by 0.03 eV on average (2% of the mean value), and by over 0.1 eV in 4 of 32, and the other direction's by 0.02 eV on average (1% of the mean value), and by over 0.1 eV in 3 of 32. In tests, mostly of metals' grain boundaries, a new search in a cell of about twice the area changed the easiest direction's value by 0.15 eV on average (8% of the mean value), and by over 0.1 eV in 7 of 12, and the other direction's by 0.13 eV on average (6% of the mean value), and by over 0.1 eV in 3 of 11. One ordered boundary or interface at 0 K isn't a real one, which is more disordered and has many routes. ", "lab_check": "Too few measurements could be compared to pass or fail our migration barriers in conducting compounds. The mean error of r²SCAN was 1.56 eV for 3 loosely measured activation energies of guests in films of TiN (205% of their size, with all of ours too high). Such measurements disagree widely, and a film may have open gaps between its grains.", "clean_boundary": {"method": "r²SCAN", "crystal": "fluorite", "sigma": 3, "disorientation_deg": 60.0, "energy_J_m2": 0.712, "excess_volume_A": 0.14, "roomiest_hole_radius_A": 2.33, "roomiest_hole_radius_in_the_bulk_A": 2.3, "repeat_in_coincidence_cells": 1, "found_by": "A search of 869 trials on interatomic potentials, ranked by the learned PET-MAD, varied the grains' slide, the boundary's number of atoms and its repeat, at the crystal's composition. r²SCAN relaxed the lowest candidates, and this is the lowest of those that ended soundly, or the simplest that ties with it."}, "in_the_perfect_crystal": [{"defect": "B in place of Si, with one Si vacancy", "searched": {"PET-MAD": {"starts": 109, "forms": 23, "paths": 310}, "r²SCAN": {"forms": 7, "paths": 3, "further_tops_looked_at": 8}}, "forms": [{"form": "A", "B": {"neighbours_A": {"Co": [2.0, 2.1, 2.11, 2.15], "Si": [2.29, 2.29, 2.46]}, "next_atom_beyond_those_A": 3.11, "Voronoi_volume_A3": 11.1, "from_the_nearest_Si_site_A": 0.45, "Bader_charge_e": -0.33}, "emptiest_Si_site_before_it_was_emptied": {"neighbours_A": {"Co": [2.3, 2.3, 2.3, 2.3], "Si": [2.66, 2.66, 2.66, 2.66, 2.66, 2.66]}, "next_atom_beyond_those_A": 3.76, "Voronoi_volume_A3": 13.5}, "nearest_atom_to_that_site_now_A": 2.06, "B_to_that_A": 2.83, "over_the_lowest_form_eV": {"r²SCAN": 0.0}}, {"form": "B", "B": {"neighbours_A": {"Co": [2.06, 2.12, 2.12, 2.12], "Si": [2.25, 2.25, 2.25]}, "next_atom_beyond_those_A": 3.23, "Voronoi_volume_A3": 10.7, "from_the_nearest_Si_site_A": 0.71, "Bader_charge_e": -0.41}, "emptiest_Si_site_before_it_was_emptied": {"neighbours_A": {"Co": [2.3, 2.3, 2.3, 2.3], "Si": [2.66, 2.66, 2.66, 2.66, 2.66, 2.66]}, "next_atom_beyond_those_A": 3.76, "Voronoi_volume_A3": 13.5}, "nearest_atom_to_that_site_now_A": 1.83, "B_to_that_A": 3.89, "over_the_lowest_form_eV": {"r²SCAN": 0.1}}], "main_hops": [{"hop": 1, "between_forms": ["one that isn't listed", "one that isn't listed"], "atoms_that_move_A": [["Si", 2.62]], "Si_at_the_top": {"neighbours_A": {"Co": [2.16, 2.17]}, "next_atom_beyond_those_A": 2.52, "Voronoi_volume_A3": 15.8, "Bader_charge_e": 0.56}, "top_over_the_lowest_form_eV": {"r²SCAN": 1.41}}, {"hop": 2, "between_forms": ["A", "A"], "atoms_that_move_A": [["B", 3.06]], "B_at_the_top": {"neighbours_A": {"Co": [1.84, 1.84]}, "next_atom_beyond_those_A": 2.99, "Voronoi_volume_A3": 15.1, "Bader_charge_e": 0.13}, "top_over_its_two_ends_eV": {"r²SCAN": [1.41, 1.41]}, "top_over_the_lowest_form_eV": {"r²SCAN": 1.41}}], "lowest_route_in_any_direction": {"hops_in_a_repeat": 10, "repeat_A": 3.76, "highest_hop": 2, "migration_barrier_eV": {"r²SCAN": 1.41, "PBEsol": 1.5, "RPBE": 1.35}}}], "at_the_boundary": [{"defect": "B in place of Si, with one Si vacancy", "searched": {"PET-MAD": {"starts": 679, "forms": 378, "paths": 687}, "r²SCAN": {"forms": 22, "paths": 15, "further_tops_looked_at": 8}}, "forms": [{"form": "A", "B": {"height_A": 1.55, "neighbours_A": {"Co": [1.95, 2.02, 2.13, 2.15], "Si": [2.29, 2.34, 2.35]}, "next_atom_beyond_those_A": 2.96, "Voronoi_volume_A3": 10.8, "from_the_nearest_Si_site_A": 0.4, "Bader_charge_e": -0.3}, "emptiest_Si_site_before_it_was_emptied": {"height_A": 1.17, "neighbours_A": {"Co": [2.22, 2.31, 2.34, 2.34], "Si": [2.52, 2.56, 2.56, 2.6]}, "next_atom_beyond_those_A": 3.01, "Voronoi_volume_A3": 13.7}, "nearest_atom_to_that_site_now_A": 1.95, "B_to_that_A": 3.77, "over_the_lowest_form_eV": {"r²SCAN": 0.0}}, {"form": "B", "B": {"height_A": 1.57, "neighbours_A": {"Co": [1.95, 2.04, 2.05, 2.1], "Si": [2.27, 2.31, 2.36]}, "next_atom_beyond_those_A": 3.02, "Voronoi_volume_A3": 10.4, "from_the_nearest_Si_site_A": 0.43, "Bader_charge_e": -0.3}, "emptiest_Si_site_before_it_was_emptied": {"height_A": 1.28, "neighbours_A": {"Co": [2.26, 2.37, 2.41, 2.41, 3.0], "Si": [2.52, 2.6, 2.6, 2.6, 2.6, 2.71]}, "next_atom_beyond_those_A": 3.62, "Voronoi_volume_A3": 13.2}, "nearest_atom_to_that_site_now_A": 2.13, "B_to_that_A": 4.8, "over_the_lowest_form_eV": {"r²SCAN": 0.11}}, {"form": "C", "B": {"height_A": 1.51, "neighbours_A": {"Co": [1.96, 2.03, 2.15, 2.15], "Si": [2.32, 2.33, 2.34]}, "next_atom_beyond_those_A": 2.96, "Voronoi_volume_A3": 10.9, "from_the_nearest_Si_site_A": 0.36, "Bader_charge_e": -0.32}, "emptiest_Si_site_before_it_was_emptied": {"height_A": 0.0, "neighbours_A": {"Co": [2.22, 2.25, 2.4], "Si": [2.5, 2.6, 2.6, 2.76, 2.76]}, "next_atom_beyond_those_A": 3.14, "Voronoi_volume_A3": 15.8}, "nearest_atom_to_that_site_now_A": 2.35, "B_to_that_A": 3.61, "over_the_lowest_form_eV": {"r²SCAN": 0.68}}, {"form": "D", "B": {"height_A": 0.06, "neighbours_A": {"Co": [2.02, 2.02]}, "next_atom_beyond_those_A": 2.34, "Voronoi_volume_A3": 13.9, "from_the_nearest_Si_site_A": 0.19, "Bader_charge_e": -0.24}, "emptiest_Si_site_before_it_was_emptied": {"height_A": 1.17, "neighbours_A": {"Co": [2.22, 2.31, 2.34, 2.34], "Si": [2.52, 2.56, 2.56, 2.6]}, "next_atom_beyond_those_A": 3.01, "Voronoi_volume_A3": 13.7}, "nearest_atom_to_that_site_now_A": 1.97, "B_to_that_A": 3.73, "over_the_lowest_form_eV": {"r²SCAN": 0.75}}, {"form": "E", "B": {"height_A": 0.09, "neighbours_A": {"Co": [2.03, 2.04]}, "next_atom_beyond_those_A": 2.28, "Voronoi_volume_A3": 13.6, "from_the_nearest_Si_site_A": 0.15, "Bader_charge_e": -0.25}, "emptiest_Si_site_before_it_was_emptied": {"height_A": 0.0, "neighbours_A": {"Co": [2.22, 2.25, 2.4], "Si": [2.5, 2.6, 2.6, 2.76, 2.76]}, "next_atom_beyond_those_A": 3.14, "Voronoi_volume_A3": 15.8}, "nearest_atom_to_that_site_now_A": 2.35, "B_to_that_A": 3.81, "over_the_lowest_form_eV": {"r²SCAN": 1.13}}, {"form": "F", "B": {"height_A": 1.92, "neighbours_A": {"Co": [2.01, 2.19, 2.19, 2.22, 2.22], "Si": [2.03]}, "next_atom_beyond_those_A": 2.47, "Voronoi_volume_A3": 9.4, "from_the_nearest_Si_site_A": 1.76, "Bader_charge_e": -0.56}, "emptiest_Si_site_before_it_was_emptied": {"height_A": 1.17, "neighbours_A": {"Co": [2.22, 2.31, 2.34, 2.34], "Si": [2.52, 2.56, 2.56, 2.6]}, "next_atom_beyond_those_A": 3.01, "Voronoi_volume_A3": 13.7}, "nearest_atom_to_that_site_now_A": 1.58, "B_to_that_A": 2.04, "host_atoms_well_off_their_sites": 2, "over_the_lowest_form_eV": {"r²SCAN": 1.25}}], "main_hops": [{"hop": 1, "between_forms": ["one that isn't listed", "one that isn't listed"], "atoms_that_move_A": [["Si", 2.33]], "Si_at_the_top": {"height_A": 1.06, "neighbours_A": {"Co": [2.17, 2.23, 2.33]}, "next_atom_beyond_those_A": 2.62, "Voronoi_volume_A3": 14.5, "Bader_charge_e": 0.42}, "top_over_the_lowest_form_eV": {"r²SCAN": 1.32}}, {"hop": 2, "between_forms": ["A", "F"], "atoms_that_move_A": [["B", 1.95]], "B_at_the_top": {"height_A": 1.91, "neighbours_A": {"Co": [1.97, 2.01, 2.01], "Si": [1.99]}, "next_atom_beyond_those_A": 2.48, "Voronoi_volume_A3": 10.0, "Bader_charge_e": -0.6}, "top_over_its_two_ends_eV": {"r²SCAN": [1.35, 0.1]}, "top_over_the_lowest_form_eV": {"r²SCAN": 1.35}}, {"hop": 3, "between_forms": ["D", "C"], "atoms_that_move_A": [["B", 3.73]], "B_at_the_top": {"height_A": 0.06, "neighbours_A": {"Co": [1.92, 2.29], "Si": [2.16, 2.45, 2.51]}, "next_atom_beyond_those_A": 2.71, "Voronoi_volume_A3": 13.8, "Bader_charge_e": -0.44}, "top_over_its_two_ends_eV": {"r²SCAN": [1.41, 1.48]}, "top_over_the_lowest_form_eV": {"r²SCAN": 2.16}}, {"hop": 4, "between_forms": ["one that isn't listed", "one that isn't listed"], "atoms_that_move_A": [["Si", 2.65]], "Si_at_the_top": {"height_A": 1.35, "neighbours_A": {"Co": [2.15, 2.17, 2.5], "Si": [2.38]}, "next_atom_beyond_those_A": 2.83, "Voronoi_volume_A3": 16.2, "Bader_charge_e": 0.51}, "top_over_the_lowest_form_eV": {"r²SCAN": 2.24}}, {"hop": 5, "between_forms": ["D", "E"], "atoms_that_move_A": [["Si", 3.45]], "Si_at_the_top": {"height_A": 0.22, "neighbours_A": {"B": [2.2], "Co": [2.24, 2.36], "Si": [2.43, 2.65, 2.68]}, "next_atom_beyond_those_A": 2.82, "Voronoi_volume_A3": 15.0, "Bader_charge_e": 0.36}, "top_over_its_two_ends_eV": {"r²SCAN": [1.58, 1.2]}, "top_over_the_lowest_form_eV": {"r²SCAN": 2.33}}], "lowest_route_along_[1-10]": {"hops_in_a_repeat": 6, "repeat_A": {"[1-10]": 3.76, "[11-1]": 0.0}, "highest_hop": 2, "migration_barrier_eV": {"r²SCAN": 1.35, "PBEsol": 1.23, "RPBE": 1.15}}, "lowest_route_along_[11-1]": {"hops_in_a_repeat": 17, "repeat_A": {"[1-10]": 0.0, "[11-1]": 9.21}, "highest_hop": 5, "migration_barrier_eV": {"r²SCAN": 2.33, "PBEsol": 2.2, "RPBE": 1.98}}}], "result": {"in the perfect crystal": {"migration_barrier_eV": {"r²SCAN": 1.41, "PBEsol": 1.5, "RPBE": 1.35}}, "along [1-10]": {"migration_barrier_eV": {"r²SCAN": 1.35, "PBEsol": 1.23, "RPBE": 1.15}}, "along [11-1]": {"migration_barrier_eV": {"r²SCAN": 2.33, "PBEsol": 2.2, "RPBE": 1.98}}, "segregation_energy_eV_negative_if_bound": {"r²SCAN": -1.42, "PBEsol": -1.43, "RPBE": -1.14}, "easiest_top_over_the_lowest_state_in_the_perfect_crystal_eV": {"r²SCAN": -0.07, "PBEsol": -0.2, "RPBE": 0.01}, "easiest_direction_less_the_perfect_crystal_eV": {"r²SCAN": -0.07, "PBEsol": -0.27, "RPBE": -0.2}, "agreement": "The methods agree on the sign. In r²SCAN, PBEsol and RPBE the migration barrier is lower along the boundary. They span 0.20 eV, or 74% of the largest.", "with_the_segregation_energy_counted": {"about": "That difference plus the segregation energy is the change in the activation energy of the flux that this defect carries, while it's dilute and in equilibrium with the perfect crystal. A strongly bound one soon fills its sites, and then gains less. Another defect may carry more.", "easiest_direction_less_the_perfect_crystal_eV": {"r²SCAN": -1.48, "PBEsol": -1.7, "RPBE": -1.34}, "agreement": "The methods agree on the sign. In r²SCAN, PBEsol and RPBE that flux has a lower activation energy along the boundary. They span 0.36 eV, or 21% of the largest."}, "log10_rates": {"about": "The common logarithm of (kT/h) exp(−E/kT), per second, with that migration barrier as E. The prefactor is assumed, and entropies and correlation are left out, so it may be off by a few powers of ten. It's for a defect that is already there.", "at_100_C": {"easiest direction": {"r²SCAN": -5.3, "PBEsol": -3.7, "RPBE": -2.6, "spread": 2.7}, "perfect crystal": {"r²SCAN": -6.2, "PBEsol": -7.4, "RPBE": -5.3, "spread": 2.1}}, "at_400_C": {"easiest direction": {"r²SCAN": 3.0, "PBEsol": 3.9, "RPBE": 4.5, "spread": 1.5}, "perfect crystal": {"r²SCAN": 2.6, "PBEsol": 1.9, "RPBE": 3.0, "spread": 1.1}}}}, "structures": {"of": "B in place of Si, with one Si vacancy, at the boundary, relaxed in r²SCAN", "cell_A": [[11.276, 0.0, 0.0], [0.0, 9.2068, 0.0], [0.0, 0.0, 24.1439]], "boundary_at_z_A": 12.07, "symbols": "Co Co Co Co Co Co Co Co Co Si Si Si Si Si Si Si Si Si Si Si Si Si Si Si Si Si Si Co Co Co Co Co Co Co Co Co Co Co Co Co Co Co Co Co Co Co Co Co Co Co Co Co Co Co Co Co Co Co Co Co Co Co Co Co Co Co Co Co Co Co Co Co Co Co Co Co Co Co Co Co Co Co Co Co Si Si Si Si Si Si Si Si Si Si Si Si Si Si Si Si Si Si Si Si Si Si Si Si Si Si Si Si Si Si Si Si Si Si Si Si Si Si Si Si Si Si Si Si Si Si Si Si Si Si Si Si Si Si Si Si Si Si Si Si Si Si Si Si Si Si Si Si Si Si Si Si Si Si Si Si Si Si Si Si Si Si Si Si Si Si Si Si Si Si Si Si Si Si Si Si Si Si Si Si Si Si Si Si Si Si Si Si Si Si Si Si B", "lowest_form_A": [[0.94, 4.94, 1.14], [0.94, 4.34, 22.95], [2.82, 7.7, 24.0], [4.7, 4.94, 1.14], [4.7, 4.34, 22.95], [6.58, 7.7, 24.0], [8.46, 4.94, 1.14], [8.46, 4.34, 22.95], [10.34, 7.7, 24.0], [0.94, 2.66, 0.97], [0.94, 7.25, 1.17], [0.94, 2.05, 22.77], [0.94, 6.71, 22.86], [2.82, 5.31, 23.99], [2.82, 0.88, 24.14], [4.7, 2.66, 0.97], [4.7, 7.25, 1.17], [4.7, 2.05, 22.77], [4.7, 6.71, 22.86], [6.58, 5.31, 23.99], [6.58, 0.88, 24.14], [8.46, 2.66, 0.97], [8.46, 7.25, 1.17], [8.46, 2.05, 22.77], [8.46, 6.71, 22.86], [10.34, 5.31, 23.99], [10.34, 0.88, 24.14], [2.82, 1.85, 2.01], [0.94, 8.05, 3.25], [2.82, 4.94, 4.35], [0.93, 1.88, 5.39], [2.82, 8.02, 6.51], [0.93, 4.94, 7.6], [2.81, 1.89, 8.68], [0.92, 8.03, 9.79], [2.79, 4.97, 10.89], [1.28, 1.66, 12.17], [2.81, 3.76, 13.08], [0.97, 7.25, 13.99], [2.83, 1.05, 15.41], [0.95, 4.21, 16.36], [2.82, 7.31, 17.38], [0.94, 1.17, 18.62], [2.82, 4.24, 19.66], [0.94, 7.31, 20.67], [2.82, 1.16, 21.91], [6.58, 1.85, 2.01], [4.7, 8.05, 3.25], [6.58, 4.94, 4.36], [4.71, 1.88, 5.4], [6.58, 8.03, 6.52], [4.7, 4.94, 7.61], [6.56, 1.88, 8.8], [4.7, 8.03, 9.78], [6.55, 4.94, 10.9], [4.39, 1.76, 12.14], [6.54, 3.9, 13.17], [4.67, 7.25, 13.97], [6.57, 1.22, 15.16], [4.67, 4.25, 16.38], [6.57, 7.34, 17.34], [4.74, 1.18, 18.58], [6.58, 4.25, 19.65], [4.7, 7.32, 20.67], [6.58, 1.17, 21.91], [10.33, 1.85, 2.01], [8.45, 8.06, 3.25], [10.33, 4.94, 4.36], [8.45, 1.88, 5.42], [10.33, 8.02, 6.52], [8.44, 4.94, 7.61], [10.34, 1.86, 8.75], [8.44, 8.01, 9.8], [10.34, 4.92, 10.87], [8.55, 1.74, 12.11], [10.26, 4.1, 13.17], [8.43, 7.29, 13.99], [10.39, 1.06, 15.33], [8.46, 4.25, 16.39], [10.34, 7.31, 17.37], [8.44, 1.18, 18.55], [10.34, 4.24, 19.65], [8.46, 7.32, 20.66], [10.33, 1.17, 21.91], [2.82, 8.72, 2.1], [2.82, 4.17, 2.22], [0.94, 1.13, 3.22], [0.94, 5.71, 3.27], [2.82, 2.62, 4.28], [2.82, 7.25, 4.34], [0.93, 8.79, 5.42], [0.94, 4.18, 5.43], [2.82, 1.12, 6.49], [2.82, 5.72, 6.52], [0.92, 2.63, 7.59], [0.93, 7.26, 7.59], [2.81, 8.79, 8.65], [2.81, 4.2, 8.68], [0.96, 1.1, 9.83], [0.92, 5.7, 9.74], [2.82, 7.23, 10.71], [2.82, 2.65, 10.77], [0.92, 4.0, 11.84], [1.08, 8.47, 12.01], [2.81, 6.27, 12.98], [1.05, 0.4, 14.2], [0.94, 4.92, 14.22], [2.84, 7.98, 15.19], [2.82, 3.36, 15.32], [0.95, 6.53, 16.27], [0.95, 1.9, 16.45], [2.82, 0.4, 17.58], [2.8, 5.0, 17.47], [0.94, 8.06, 18.5], [0.94, 3.48, 18.56], [2.82, 6.54, 19.58], [2.84, 1.95, 19.68], [0.94, 0.41, 20.74], [0.94, 5.02, 20.73], [2.82, 8.09, 21.71], [2.82, 3.57, 21.83], [6.58, 8.72, 2.1], [6.58, 4.18, 2.22], [4.7, 1.14, 3.22], [4.7, 5.71, 3.27], [6.58, 2.62, 4.28], [6.58, 7.25, 4.36], [4.7, 8.79, 5.43], [4.7, 4.18, 5.44], [6.57, 1.13, 6.55], [6.57, 5.72, 6.52], [4.71, 2.63, 7.61], [4.69, 7.25, 7.59], [6.57, 8.79, 8.67], [6.57, 4.17, 8.72], [4.67, 1.11, 9.86], [4.69, 5.69, 9.75], [6.56, 7.23, 10.76], [6.52, 2.46, 11.06], [4.68, 4.03, 11.8], [4.58, 8.53, 11.99], [6.56, 6.28, 13.02], [4.64, 0.44, 14.16], [4.67, 4.91, 14.22], [6.55, 8.09, 15.14], [6.57, 3.47, 15.37], [4.7, 6.56, 16.26], [4.72, 1.93, 16.41], [6.58, 0.43, 17.36], [6.57, 5.02, 17.46], [4.71, 8.08, 18.48], [4.7, 3.49, 18.55], [6.58, 6.56, 19.55], [6.59, 1.95, 19.67], [4.71, 0.42, 20.72], [4.7, 5.03, 20.73], [6.58, 8.09, 21.7], [6.58, 3.57, 21.82], [10.33, 8.72, 2.1], [10.34, 4.18, 2.22], [8.45, 1.14, 3.23], [8.45, 5.72, 3.27], [10.33, 2.62, 4.28], [10.33, 7.25, 4.35], [8.45, 8.79, 5.43], [8.45, 4.18, 5.44], [10.33, 1.13, 6.53], [10.32, 5.72, 6.52], [8.44, 2.62, 7.64], [8.45, 7.25, 7.6], [10.32, 8.78, 8.66], [10.32, 4.18, 8.69], [8.45, 1.1, 9.86], [8.44, 5.68, 9.76], [10.33, 7.22, 10.74], [10.36, 2.55, 10.89], [8.42, 4.04, 11.79], [8.44, 8.51, 12.0], [10.33, 6.42, 13.02], [10.52, 1.83, 13.28], [8.48, 0.43, 14.17], [8.41, 4.97, 14.24], [10.34, 7.99, 15.16], [10.34, 3.42, 15.33], [8.45, 6.57, 16.26], [8.47, 1.92, 16.37], [10.34, 0.4, 17.52], [10.35, 5.0, 17.46], [8.45, 8.08, 18.47], [8.46, 3.48, 18.55], [10.34, 6.55, 19.57], [10.32, 1.94, 19.67], [8.45, 0.42, 20.7], [8.46, 5.03, 20.72], [10.34, 8.09, 21.7], [10.34, 3.57, 21.82], [2.83, 1.82, 13.62]], "top_of_the_easiest_route_A": [[0.94, 4.94, 1.14], [0.94, 4.34, 22.95], [2.82, 7.7, 24.0], [4.7, 4.94, 1.14], [4.7, 4.34, 22.95], [6.58, 7.7, 24.0], [8.46, 4.94, 1.14], [8.46, 4.34, 22.95], [10.34, 7.7, 24.0], [0.94, 2.66, 0.97], [0.94, 7.25, 1.17], [0.94, 2.05, 22.77], [0.94, 6.71, 22.86], [2.82, 5.31, 23.99], [2.82, 0.88, 24.14], [4.7, 2.66, 0.97], [4.7, 7.25, 1.17], [4.7, 2.05, 22.77], [4.7, 6.71, 22.86], [6.58, 5.31, 23.99], [6.58, 0.88, 24.14], [8.46, 2.66, 0.97], [8.46, 7.25, 1.17], [8.46, 2.05, 22.77], [8.46, 6.71, 22.86], [10.34, 5.31, 23.99], [10.34, 0.88, 24.14], [2.82, 1.84, 2.01], [0.94, 8.04, 3.25], [2.82, 4.91, 4.36], [0.95, 1.84, 5.4], [2.82, 7.96, 6.51], [0.96, 4.87, 7.64], [2.83, 1.8, 8.75], [0.95, 7.92, 9.79], [2.8, 4.84, 11.0], [0.97, 1.58, 12.09], [3.06, 3.56, 13.21], [0.98, 7.26, 14.03], [2.86, 1.28, 15.12], [0.94, 4.27, 16.41], [2.81, 7.41, 17.36], [0.96, 1.21, 18.56], [2.81, 4.28, 19.68], [0.94, 7.34, 20.68], [2.82, 1.18, 21.9], [6.58, 1.84, 2.01], [4.7, 8.04, 3.25], [6.58, 4.91, 4.36], [4.7, 1.84, 5.4], [6.58, 7.96, 6.51], [4.7, 4.87, 7.64], [6.59, 1.81, 8.73], [4.7, 7.92, 9.76], [6.62, 4.87, 10.94], [4.74, 1.7, 12.12], [6.48, 3.74, 13.21], [4.68, 7.18, 13.98], [6.43, 1.32, 15.08], [4.69, 4.37, 16.48], [6.57, 7.42, 17.35], [4.69, 1.23, 18.53], [6.58, 4.29, 19.68], [4.7, 7.35, 20.67], [6.58, 1.18, 21.9], [10.34, 1.84, 2.01], [8.46, 8.04, 3.25], [10.34, 4.91, 4.37], [8.46, 1.84, 5.4], [10.34, 7.96, 6.52], [8.47, 4.87, 7.63], [10.35, 1.78, 8.74], [8.46, 7.93, 9.79], [10.34, 4.84, 10.92], [8.41, 1.59, 12.08], [10.34, 4.23, 13.26], [8.4, 7.28, 14.02], [10.3, 1.08, 15.35], [8.45, 4.28, 16.42], [10.33, 7.35, 17.39], [8.41, 1.21, 18.54], [10.34, 4.27, 19.67], [8.46, 7.34, 20.67], [10.33, 1.18, 21.89], [2.82, 8.72, 2.1], [2.82, 4.16, 2.22], [0.94, 1.12, 3.22], [0.94, 5.69, 3.28], [2.82, 2.59, 4.28], [2.82, 7.22, 4.35], [0.94, 8.74, 5.44], [0.95, 4.14, 5.45], [2.82, 1.07, 6.52], [2.83, 5.65, 6.54], [0.95, 2.56, 7.62], [0.95, 7.18, 7.6], [2.82, 8.71, 8.66], [2.82, 4.1, 8.76], [0.96, 1.0, 9.83], [0.95, 5.58, 9.79], [2.83, 7.13, 10.74], [2.84, 2.42, 10.95], [0.95, 3.88, 11.95], [1.02, 8.41, 12.01], [2.82, 6.23, 13.01], [0.93, 0.41, 14.17], [0.97, 4.96, 14.26], [2.82, 8.1, 15.17], [2.84, 3.54, 15.46], [0.93, 6.59, 16.3], [0.93, 1.95, 16.38], [2.82, 0.48, 17.37], [2.79, 5.1, 17.52], [0.94, 8.12, 18.5], [0.94, 3.51, 18.58], [2.82, 6.6, 19.57], [2.82, 1.98, 19.67], [0.94, 0.45, 20.71], [0.93, 5.05, 20.74], [2.82, 8.11, 21.71], [2.82, 3.58, 21.83], [6.58, 8.72, 2.1], [6.58, 4.16, 2.22], [4.7, 1.12, 3.22], [4.7, 5.69, 3.28], [6.58, 2.59, 4.28], [6.58, 7.22, 4.35], [4.7, 8.74, 5.44], [4.7, 4.14, 5.45], [6.58, 1.07, 6.52], [6.58, 5.65, 6.54], [4.7, 2.56, 7.62], [4.7, 7.18, 7.58], [6.59, 8.72, 8.66], [6.59, 4.11, 8.73], [4.71, 1.02, 9.82], [4.7, 5.6, 9.78], [6.58, 7.14, 10.74], [6.59, 2.46, 10.93], [4.74, 4.0, 11.76], [4.72, 8.45, 11.92], [6.57, 6.22, 13.02], [4.69, 0.21, 14.07], [4.71, 4.92, 14.28], [6.55, 8.12, 15.16], [6.56, 3.55, 15.44], [4.69, 6.63, 16.29], [4.68, 2.06, 16.43], [6.54, 0.5, 17.33], [6.59, 5.1, 17.51], [4.69, 8.14, 18.49], [4.7, 3.55, 18.6], [6.58, 6.6, 19.56], [6.56, 1.98, 19.66], [4.7, 0.45, 20.69], [4.7, 5.06, 20.74], [6.58, 8.11, 21.71], [6.58, 3.58, 21.83], [10.34, 8.71, 2.1], [10.34, 4.16, 2.22], [8.46, 1.12, 3.22], [8.46, 5.69, 3.28], [10.34, 2.59, 4.28], [10.34, 7.22, 4.35], [8.47, 8.74, 5.44], [8.46, 4.14, 5.44], [10.34, 1.07, 6.52], [10.35, 5.65, 6.54], [8.47, 2.56, 7.61], [8.46, 7.18, 7.6], [10.35, 8.7, 8.67], [10.35, 4.1, 8.72], [8.46, 1.02, 9.82], [8.48, 5.59, 9.78], [10.34, 7.14, 10.72], [10.34, 2.45, 10.89], [8.47, 3.9, 11.93], [8.4, 8.42, 12.0], [10.32, 6.51, 13.03], [10.32, 1.9, 13.31], [8.39, 0.45, 14.16], [8.42, 4.97, 14.26], [10.32, 8.02, 15.17], [10.32, 3.46, 15.38], [8.45, 6.6, 16.3], [8.41, 1.96, 16.36], [10.33, 0.44, 17.52], [10.34, 5.04, 17.48], [8.45, 8.12, 18.5], [8.45, 3.52, 18.58], [10.33, 6.58, 19.58], [10.32, 1.97, 19.65], [8.45, 0.45, 20.7], [8.46, 5.05, 20.74], [10.34, 8.11, 21.71], [10.34, 3.58, 21.83], [4.28, 2.15, 13.99]]}, "run_times": ["search for forms and paths on the learned potential PET-MAD (197 atoms): 13,887 s on 16 vCPUs (AMD EPYC).", "r²SCAN relaxations of forms, paths and saddles in the DFT code, 14 runs (197 atoms): 11 to 189 s each on one H100.", "force constants on the learned potential PET-MAD, from which DFT's optimiser starts, 9 runs (197 atoms): 76 to 507 s each on 8 vCPUs (AMD EPYC, Intel Xeon).", "search for forms and paths on the learned potential PET-MAD, 15 runs (95 to 197 atoms): 3 to 2,186 s each on 8 vCPUs (AMD EPYC, Intel Xeon).", "r²SCAN single point, with a search for lower electronic states, in the DFT code, 14 runs (197 to 324 atoms): 42 to 99 s each on one H100.", "PBEsol stresses of the perfect crystal, for its lattice, in the DFT code (3 atoms): 6 s on 16 vCPUs (AMD EPYC).", "PBEsol single point, with a search for lower electronic states, in the DFT code, 4 runs (197 atoms): 23 to 40 s each on one H100.", "RPBE stresses of the perfect crystal, for its lattice, in the DFT code (3 atoms): 6 s on 16 vCPUs (AMD EPYC).", "RPBE single point, with a search for lower electronic states, in the DFT code, 4 runs (197 atoms): 25 to 26 s each on one H100.", "PBEsol single point, with a search for lower electronic states, in the DFT code (198 atoms): 27 s on one H200.", "RPBE single point, with a search for lower electronic states, in the DFT code (198 atoms): 28 s on one H200.", "r²SCAN relaxations of forms, paths and saddles in the DFT code, 8 runs (95 atoms): 100 to 1,308 s each on 8 vCPUs (AMD EPYC, AMD EPYC 9755).", "r²SCAN single point, with a search for lower electronic states, in the DFT code, 6 runs (95 to 96 atoms): 326 to 734 s each on 8 vCPUs (AMD EPYC, AMD EPYC 9755, Intel Xeon).", "PBEsol single point, with a search for lower electronic states, in the DFT code, 4 runs (95 to 96 atoms): 149 to 227 s each on 8 vCPUs (AMD EPYC, AMD EPYC 9755).", "RPBE single point, with a search for lower electronic states, in the DFT code, 4 runs (95 to 96 atoms): 137 to 272 s each on 8 vCPUs (AMD EPYC, AMD EPYC 9755).", "r²SCAN relaxation (95 atoms): 89 s on 8 vCPUs (AMD EPYC 9755).", "r²SCAN relaxation (323 atoms): 15 s on one H100."]}